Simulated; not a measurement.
{"formula": "Mg2NiPd", "space_group": "P4/mmm", "property": "magnetic ground state among collinear orders", "method": {"name": "r²SCAN", "program": "dft", "known_error": "On metals of V to Ni other than oxides and halides in our tests, it told rightly whether a magnet has a net moment or is an antiferromagnet in 82 of 96, made strong magnets' net moments 14% too large on average, and gave moments to 13 of 22 that have no magnetic order. Its competing phases and elements may have used any of our builds. Put on one zero, their energies agreed within 0.13 meV per atom in nine of ten, but about one magnetic run in fifty ended in another state."}, "notes": ["The moments are spins alone, and a site's is that within a sphere whose radius is about 0.4 of its atom's shortest bond.", "The polarisation is averaged over about 0.1 eV.", "Moments that are too large can reverse the polarisation's sign, as they do in iron.", "In our tests r²SCAN made most magnetic metals' net moments too large, a few by over half. A weak moment can be several times too large, and even a large one may not be real."], "caution": "Some of these results are doubtful; see the notes after them.", "values": {"magnetic_order": "ferromagnetic", "kind_of_order_is_decided_in_this_method": false, "net_moment_μB_per_formula_unit": 0.33, "magnetisation_T": 0.066, "site_moments_μB": {"Ni": 0.4}, "spin_polarisation_at_fermi_level_percent": 11, "list_of_orders": [{"order": "parallel spins (0.3 μB on Ni)", "energy_meV_per_magnetic_atom": 0}, {"order": "spins opposed in none of the Ni–Ni pairs at 3.04 Å and all at 6.36 Å (0.2 μB on Ni)", "energy_meV_per_magnetic_atom": 1.6}, {"order": "spins opposed in half of the Ni–Ni pairs at 3.04 Å and none at 6.36 Å (0.2 μB on Ni)", "energy_meV_per_magnetic_atom": 3.7}, {"order": "spins opposed in half of the Ni–Ni pairs at 3.04 Å and all at 6.36 Å (0.2 μB on Ni)", "energy_meV_per_magnetic_atom": 4.7}]}, "structure": {"cell": {"a": 3.087, "c": 6.191}, "sites": [["Mg", "2g", 0, 0, 0.2403], ["Ni", "1c", 0.5, 0.5, 0], ["Pd", "1d", 0.5, 0.5, 0.5]], "relaxed_in": "r²SCAN", "starting_structure": "a calculated one from the Alexandria database"}, "ground_state": {"method": "r²SCAN", "program": "dft", "energy_above_hull_meV_per_atom": 44}, "notes_on_the_results": {"notes": ["By their coarse meshes of k-points, the list's energies can be several meV off.", "The magnetic order is undecided, since the lowest states are too close to rank with confidence. One of them has opposed spins and no net moment, and the values are for another. DFT often gives a metal weak moments that the real one lacks, so this one's may not be real.", "This is the lowest state found from seven collinear starts. The list's distances and energies, per Ni, are from rougher runs with fewer k-points, on the structure to which parallel spins first relaxed. With the full k-points, and relaxed only where that promised a gain, the best other state lies 3.3 meV per Ni higher. The list leaves out the state without moments, which lies at +6.8."]}}